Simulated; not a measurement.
{"formula": "Sc2FePd", "space_group": "P4/mmm", "property": "magnetic ground state among collinear orders", "method": {"name": "r²SCAN", "program": "dft", "known_error": "On metals of V to Ni other than oxides and halides in our tests, it told rightly whether a magnet has a net moment or is an antiferromagnet in 82 of 96, made strong magnets' net moments 14% too large on average, and gave moments to 13 of 22 that have no magnetic order. Its competing phases and elements may have used any of our builds. Put on one zero, their energies agreed within 0.13 meV per atom in nine of ten, but about one magnetic run in fifty ended in another state."}, "notes": ["The moments are spins alone, and a site's is that within a sphere whose radius is about 0.4 of its atom's shortest bond.", "Moments that are too large can reverse the polarisation's sign, as they do in iron.", "r²SCAN puts the magnetic metals Cr, Fe and Co too low in energy beside many of their compounds, so one that has been made can seem unstable, most of all where that element is among its competing phases.", "In our tests r²SCAN made most magnetic metals' net moments too large, a few by over half. A weak moment can be several times too large, and even a large one may not be real."], "caution": "Some of these results are doubtful; see the notes after them.", "structure": {"cell": {"a": 3.227, "c": 6.557}, "sites": [["Sc", "2g", 0, 0, 0.2399], ["Fe", "1c", 0.5, 0.5, 0], ["Pd", "1d", 0.5, 0.5, 0.5]], "relaxed_in": "r²SCAN", "starting_structure": "a calculated one from the Alexandria database"}, "values": {"magnetic_order": "ferromagnetic", "kind_of_order_is_decided_in_this_method": true, "net_moment_μB_per_formula_unit": 1.16, "magnetisation_T": 0.2, "site_moments_μB": {"Sc": -0.32, "Fe": 2.34}, "spin_polarisation_at_fermi_level_percent": -44, "list_of_orders": [{"order": "parallel spins", "energy_meV_per_magnetic_atom": 0}, {"order": "spins opposed in none of the Fe–Fe pairs at 3.23 Å, none at 4.56 Å and half at 6.56 Å", "energy_meV_per_magnetic_atom": 35}, {"order": "spins opposed in half of the Fe–Fe pairs at 3.23 Å, all at 4.56 Å and none at 6.56 Å", "energy_meV_per_magnetic_atom": 53}, {"order": "spins opposed in none of the Fe–Fe pairs at 3.23 Å, none at 4.56 Å and all at 6.56 Å", "energy_meV_per_magnetic_atom": 55}, {"order": "spins opposed in all of the Fe–Fe pairs at 3.23 Å, none at 4.56 Å and all at 6.56 Å (1.1 μB on Fe)", "energy_meV_per_magnetic_atom": 142}]}, "ground_state": {"method": "r²SCAN", "program": "dft", "energy_above_hull_meV_per_atom": 100}, "notes_on_the_results": {"notes": ["By their coarse meshes of k-points, the list's energies can be several meV off.", "The polarisation is averaged over about 0.1 eV, and is negative since it favours the minority spin.", "The opposed moments on Sc are too small to count in the order's name, and over 0.5 μB they would make it ferrimagnetic.", "This is the lowest state found from 14 collinear starts. The list's distances and energies, per Fe, are from rougher runs with fewer k-points, on the structure relaxed from parallel spins. With the two compared states relaxed and with the full k-points, the best other state of short period (spins opposed in all of the pairs at 3.23 Å, none at 4.56 Å and all at 6.56 Å) lies 42 meV per Fe higher. An order that turns over less often, as with two layers up and two down, or unevenly, as with one spin in four, lies closer to parallel spins, at +35 meV per Fe in the rougher runs, but isn't counted as the best other state. The list leaves out further states, from +95 up.", "The best other state has relaxed into a structure that differs from the ground state's by a strain of up to 2.6% and shifts of up to 0.05 Å. A start with parallel spins that is relaxed from there reaches no clearly lower form."]}}